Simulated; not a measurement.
{"subject": "A step of wet etching: the Si–As bond of Si(OH)₃–AsH₂, attacked in water by HF, with 3 further water molecules", "context": "The cluster is a free molecule that stands for one site of arsenic-doped silicon, with no lattice to hold it. The etchant is met in dilute HF. Clusters and etchants are crossed systematically, so this needn't be a workable etch, and one step's rate isn't a film's etch rate.", "cluster_smiles": "O[Si:1](O)(O)[AsH2:2]", "etchant_smiles": "[FH:3]", "numbered_atoms": "1 is the centre, 2 leaves it, and 3 or an atom like it attacks. Protons on N, O, S and halogens are free to move, so the names are of the starting forms.", "total_charge": 0, "method": {"search": "A learned potential (OrbMol-v2), with a correction for the solvent that we fitted to DFT, searched at random for the complexes, intermediates and saddles, with protons passing directly or by way of the other molecules. It kept only paths on which the named etchant breaks the named bond, though a water may bind the centre too, and which leave the cluster's other bonds whole. So an attack by another of the molecules, on another bond or on a capping group may be faster. Most of that search ran on a quicker network that we taught to copy the potential, which then refined the lowest. All structures are closed shells, so no path by way of radicals, or of the solid's own electrons and holes, was searched.", "structures_and_vibrations": "B3LYP-D4 in PySCF, in a C-PCM continuum of water with SMD's radii (but at least 2 Å for metals), then converged the lowest candidates, followed each saddle downhill to both its ends by relaxations in short steps, and gave the vibrations, by differences of its forces. Its basis is def2-SVP on H to F, and def2-TZVP on heavier atoms without the main groups' f functions, with diffuse functions on N, chalcogens and halogens. Every structure, vibration and energy here is from DFT or beyond. ", "energies": "Final energies are single points by PySCF, in the def2-TZVPD basis with density fitting, in SMD's continuum of water at 25 °C, with SMD18's radii for Br and I and at least 2 Å for each metal. Elements past Kr have def2's scalar-relativistic core potentials, and there is no other relativity, no spin–orbit coupling and no counterpoise correction. The second continuum is C-PCM, with 1.2 times the van der Waals radii (1.32 Å for H, and at least 2.4 Å for metals) and no surface tensions. The values in a vacuum are on the same structures. There most ions with two or more negative charges don't bind their last electrons, which only the basis holds in. CCSD(T) is a composite estimate of its basis limit in a vacuum, with ωB97M-V's solvation energy added: Hartree–Fock in quadruple zeta, MP2's correlation extrapolated from triple and quadruple zeta (both by PySCF), and Psi4's DLPNO-CCSD(T) less its local MP2 in triple zeta, with its normal cut-offs, but for a tight one on pairs and looser ones on triples. The bases are jun-cc-pV(n+d)Z for H, B to F and Al to Cl, cc-pwCVnZ for the d block, and aug-cc-pwCVnZ less its highest diffuse shell for the heavier p block, with core potentials from Cu on. The d block's outer cores and the heavier p block's d shells are correlated, and other cores are frozen. On 14 small reactions of ours, the local approximation was 0.014 eV (0.6% of their mean size) from canonical CCSD(T) on average, and at most 0.04 eV (3%), and bound every complex a little too weakly.", "charges_and_bond_orders": "Charges, Wiberg's bond orders (both in intrinsic atomic orbitals) and frontier levels are ωB97M-V's in SMD. Atoms are numbered by their lines in that point's own structure, and angles are in degrees.", "free_energies": "A free energy adds to each method's energy the zero-point and thermal terms of a rigid rotor and harmonic oscillator, with Grimme's free-rotor entropy for soft modes, at 1 mol/L. Each state is the lowest arrangement that was found for it, with no symmetry number or entropy of conformers, so values are for one bond. Changes of conformer and of hydrogen bonds, the moves of protons away from an intermediate's centre or within the reactants' and products' complexes, and a metal's uptake of water are all taken to be fast.", "barriers_and_rates": "The barrier is the largest rise in free energy along the path, from the separate reactants, their complex, or any intermediate that is reached before that rise's top. B3LYP-D4, with estimated thermal terms, judges which minima off the path are so reached. But where such a minimum seemed deep enough to raise the barrier, and its way in lay within about 30 kJ/mol of that top, ωB97M-V at 25 °C settles it for all methods. Every method's barrier is along the path that is lowest by ωB97M-V, which needn't be its own lowest. Rates are Eyring's, with no tunnelling or recrossing. The continuum is that of pure water at 25 °C at every temperature, which is a rough stand-in for a hot or concentrated bath, and its own entropy is counted in the energy. Bringing molecules together costs a gas's entropy here, so a barrier from the separate reactants probably grows too fast with temperature, by roughly 15 kJ/mol in 100 K, and these rates give no reliable activation energy."}, "known_errors": "These calculations missed their check against measurements, in every method. On 31 measured rates of molecules in water, ωB97M-V's barriers are 13 kJ/mol (17%) off on average, which is over a hundredfold in rate. It orders 49 of 53 clearly different pairs of molecules' rates rightly, but its differences are about as far off as the measured ones are large. Against 19 etch rates of Si, Ge and their compounds, each taken as one site's barrier, it's 27 kJ/mol (30%) off, and orders only 16 of 21 clear pairs rightly, so it doesn't predict selectivities. Its 22 activation energies are 30 kJ/mol (51%) too low on average. No molecule tested an oxidation, fluoride's attack on Si, or any bond of Si or Ge but Si–O, and nothing tested HfO₂, ZrO₂, a low-k film or any III–V compound but AlN. In our own tests, three new searches in place of the one, with an earlier and less thorough way of following them up, moved 102 barriers by 4 kJ/mol (6%) on average, 13 of them by over 10, and by at most 26. Converging and vibrating the structures again in a triple-zeta basis on every atom moved 21 smaller cases' barriers by 1.2 kJ/mol (1.4%) on average, and by at most 4. The forces leave out the grid's response. Adding it, on a finer grid, moved 34 structures' free energies by 0.3 kJ/mol on average (0.4% of a typical barrier), and by at most 3.", "separate_reactants": {"about": "The zero of every level is the cluster alone at 1 mol/L, and the etchant together with its waters at 1 mol/L, each in the continuum.", "cluster": {"centre": "Si2", "centre's_charge": 1.63, "centre's_neighbours": [{"atoms": "Si2–As5", "group": "AsH₂, which leaves", "length_ang": 2.366, "bond_order": 0.91, "charge": -0.13}, {"atoms": "Si2–O1", "group": "OH", "length_ang": 1.647, "bond_order": 0.74, "charge": -0.92, "hydrogen_bonds_accepted": 0, "angle_from_the_leaving_atom": 111}, {"atoms": "Si2–O3", "group": "OH", "length_ang": 1.651, "bond_order": 0.73, "charge": -0.92, "hydrogen_bonds_accepted": 0, "angle_from_the_leaving_atom": 109}, {"atoms": "Si2–O4", "group": "OH", "length_ang": 1.643, "bond_order": 0.74, "charge": -0.91, "hydrogen_bonds_accepted": 0, "angle_from_the_leaving_atom": 117}], "highest_filled_eV": -9.223, "lowest_empty_eV": 0.701}, "etchant_with_its_waters": {"molecules": "HF + 3 H₂O", "highest_filled_eV": -11.694}}, "mechanism": "associative: the centre takes a new group, and the bond breaks afterwards", "lowest_path_found": [{"point": "the reactants' complex", "molecules": "AsSiH₅O₃ + HF + 3 H₂O", "free_energy_at_25_C_kJ_per_mol": {"ωB97M-V": 23.4, "PBE0-D3(BJ)": 16.1, "r²SCAN-D4": 14.8, "LC-ωPBE-D3(BJ)": 21.5, "ωB97M-V in C-PCM": 21.9}, "energy_without_thermal_terms_by_ωB97M-V_kJ_per_mol": -31.0, "centre": "Si2", "centre's_charge": 1.61, "centre's_neighbours": [{"atoms": "Si2–As5", "group": "AsH₂, which leaves", "length_ang": 2.36, "bond_order": 0.93, "charge": -0.1}, {"atoms": "Si2–O1", "group": "OH", "length_ang": 1.625, "bond_order": 0.81, "charge": -0.93, "hydrogen_bonds_accepted": 0, "angle_from_the_leaving_atom": 107}, {"atoms": "Si2–O3", "group": "OH", "length_ang": 1.662, "bond_order": 0.7, "charge": -0.88, "hydrogen_bonds_accepted": 1, "angle_from_the_leaving_atom": 115}, {"atoms": "Si2–O4", "group": "OH", "length_ang": 1.658, "bond_order": 0.7, "charge": -0.89, "hydrogen_bonds_accepted": 1, "angle_from_the_leaving_atom": 111}]}, {"point": "saddle 1", "what": "Between the two ends of its descents, Si2–F6 forms.", "unstable_mode_per_cm": "168i", "that_mode_mostly_changes": ["Si2–F6"], "free_energy_at_25_C_kJ_per_mol": {"ωB97M-V": 58.5, "PBE0-D3(BJ)": 58.6, "r²SCAN-D4": 53.9, "LC-ωPBE-D3(BJ)": 59.8, "ωB97M-V in C-PCM": 64.3}, "energy_without_thermal_terms_by_ωB97M-V_kJ_per_mol": -3.0, "centre": "Si2", "centre's_charge": 1.62, "centre's_neighbours": [{"atoms": "Si2–As5", "group": "AsH₂, which leaves", "length_ang": 2.373, "bond_order": 0.88, "charge": -0.13}, {"atoms": "Si2–O1", "group": "OH", "length_ang": 1.659, "bond_order": 0.73, "charge": -0.92, "hydrogen_bonds_accepted": 0, "angle_from_the_leaving_atom": 119}, {"atoms": "Si2–O3", "group": "OH", "length_ang": 1.674, "bond_order": 0.69, "charge": -0.88, "hydrogen_bonds_accepted": 1, "angle_from_the_leaving_atom": 115}, {"atoms": "Si2–O4", "group": "OH", "length_ang": 1.687, "bond_order": 0.67, "charge": -0.94, "hydrogen_bonds_accepted": 0, "angle_from_the_leaving_atom": 104}, {"atoms": "Si2–F6", "group": "F", "length_ang": 2.235, "bond_order": 0.19, "charge": -0.65, "hydrogen_bonds_accepted": 1, "angle_from_the_leaving_atom": 79}]}, {"point": "intermediate 1", "what": "an adduct", "molecules": "AsSiH₅O₃F⁻ + H₃O⁺ + 2 H₂O", "free_energy_at_25_C_kJ_per_mol": {"ωB97M-V": 40.5, "PBE0-D3(BJ)": 39.0, "r²SCAN-D4": 31.4, "LC-ωPBE-D3(BJ)": 41.6, "ωB97M-V in C-PCM": 40.3}, "energy_without_thermal_terms_by_ωB97M-V_kJ_per_mol": -32.9, "centre": "Si2", "centre's_charge": 1.63, "centre's_neighbours": [{"atoms": "Si2–As5", "group": "AsH₂, which leaves", "length_ang": 2.397, "bond_order": 0.86, "charge": -0.18}, {"atoms": "Si2–O1", "group": "OH", "length_ang": 1.696, "bond_order": 0.67, "charge": -0.88, "hydrogen_bonds_accepted": 1, "angle_from_the_leaving_atom": 123}, {"atoms": "Si2–O3", "group": "OH", "length_ang": 1.789, "bond_order": 0.52, "charge": -0.85, "hydrogen_bonds_accepted": 1, "angle_from_the_leaving_atom": 92}, {"atoms": "Si2–O4", "group": "OH", "length_ang": 1.693, "bond_order": 0.67, "charge": -0.88, "hydrogen_bonds_accepted": 1, "angle_from_the_leaving_atom": 120}, {"atoms": "Si2–F6", "group": "F", "length_ang": 1.749, "bond_order": 0.46, "charge": -0.66, "hydrogen_bonds_accepted": 0, "angle_from_the_leaving_atom": 88}]}, {"point": "saddle 2", "what": "Between the two ends of its descents, Si2–As5 breaks.", "unstable_mode_per_cm": "118i", "that_mode_mostly_changes": ["Si2–As5"], "free_energy_at_25_C_kJ_per_mol": {"ωB97M-V": 55.9, "PBE0-D3(BJ)": 54.7, "r²SCAN-D4": 49.7, "LC-ωPBE-D3(BJ)": 65.3, "ωB97M-V in C-PCM": 60.4}, "energy_without_thermal_terms_by_ωB97M-V_kJ_per_mol": -10.2, "centre": "Si2", "centre's_charge": 1.9, "centre's_neighbours": [{"atoms": "Si2–As5", "group": "AsH₂, which leaves", "length_ang": 3.084, "bond_order": 0.28, "charge": -0.58}, {"atoms": "Si2–O1", "group": "OH", "length_ang": 1.655, "bond_order": 0.72, "charge": -0.88, "hydrogen_bonds_accepted": 1, "angle_from_the_leaving_atom": 82}, {"atoms": "Si2–O3", "group": "OH", "length_ang": 1.64, "bond_order": 0.77, "charge": -0.9, "hydrogen_bonds_accepted": 0, "angle_from_the_leaving_atom": 85}, {"atoms": "Si2–O4", "group": "OH", "length_ang": 1.666, "bond_order": 0.69, "charge": -0.87, "hydrogen_bonds_accepted": 1, "angle_from_the_leaving_atom": 81}, {"atoms": "Si2–F6", "group": "F", "length_ang": 1.633, "bond_order": 0.57, "charge": -0.61, "hydrogen_bonds_accepted": 0, "angle_from_the_leaving_atom": 176}]}, {"point": "intermediate 2", "what": "an intermediate with the bond broken and a new group on the centre", "molecules": "SiH₃O₃F + AsH₂⁻ + H₃O⁺ + 2 H₂O", "free_energy_at_25_C_kJ_per_mol": {"ωB97M-V": 35.9, "PBE0-D3(BJ)": 33.3, "r²SCAN-D4": 26.5, "LC-ωPBE-D3(BJ)": 44.3, "ωB97M-V in C-PCM": 35.8}, "energy_without_thermal_terms_by_ωB97M-V_kJ_per_mol": -21.3, "centre": "Si2", "centre's_charge": 2.0, "centre's_neighbours": [{"atoms": "Si2–As5", "group": "AsH₂, which leaves", "length_ang": 3.899, "bond_order": 0, "charge": -0.62}, {"atoms": "Si2–O1", "group": "OH", "length_ang": 1.646, "bond_order": 0.7, "charge": -0.88, "hydrogen_bonds_accepted": 1, "angle_from_the_leaving_atom": 80}, {"atoms": "Si2–O3", "group": "OH", "length_ang": 1.614, "bond_order": 0.8, "charge": -0.94, "hydrogen_bonds_accepted": 0, "angle_from_the_leaving_atom": 55}, {"atoms": "Si2–O4", "group": "OH", "length_ang": 1.611, "bond_order": 0.8, "charge": -0.93, "hydrogen_bonds_accepted": 0, "angle_from_the_leaving_atom": 86}, {"atoms": "Si2–F6", "group": "F", "length_ang": 1.611, "bond_order": 0.62, "charge": -0.59, "hydrogen_bonds_accepted": 0, "angle_from_the_leaving_atom": 159}]}, {"point": "saddle 3", "what": "Between the two ends of its descents, H17 moves from O7 to O9 and H20 moves from O9 to As5.", "unstable_mode_per_cm": "540i", "that_mode_mostly_changes": ["O7–H17", "O9–H17"], "free_energy_at_25_C_kJ_per_mol": {"ωB97M-V": 30.0, "PBE0-D3(BJ)": 25.6, "r²SCAN-D4": 16.8, "LC-ωPBE-D3(BJ)": 36.7, "ωB97M-V in C-PCM": 27.1}, "energy_without_thermal_terms_by_ωB97M-V_kJ_per_mol": -18.4, "note": "By ωB97M-V, with the thermal terms, it lies under a neighbouring minimum, and so is no barrier from that side.", "centre": "Si2", "centre's_charge": 2.0, "centre's_neighbours": [{"atoms": "Si2–As5", "group": "AsH₂, which leaves", "length_ang": 3.892, "bond_order": 0, "charge": -0.58}, {"atoms": "Si2–O1", "group": "OH", "length_ang": 1.642, "bond_order": 0.71, "charge": -0.89, "hydrogen_bonds_accepted": 1, "angle_from_the_leaving_atom": 81}, {"atoms": "Si2–O3", "group": "OH", "length_ang": 1.616, "bond_order": 0.8, "charge": -0.93, "hydrogen_bonds_accepted": 0, "angle_from_the_leaving_atom": 55}, {"atoms": "Si2–O4", "group": "OH", "length_ang": 1.611, "bond_order": 0.8, "charge": -0.93, "hydrogen_bonds_accepted": 0, "angle_from_the_leaving_atom": 84}, {"atoms": "Si2–F6", "group": "F", "length_ang": 1.612, "bond_order": 0.62, "charge": -0.59, "hydrogen_bonds_accepted": 0, "angle_from_the_leaving_atom": 159}], "other_changing_bonds": [{"atoms": "As5–H20", "length_ang": 2.155, "bond_order": 0.24}, {"atoms": "O7–H17", "length_ang": 1.228, "bond_order": 0.4}, {"atoms": "O9–H17", "length_ang": 1.192, "bond_order": 0.44}, {"atoms": "O9–H20", "length_ang": 1.043, "bond_order": 0.63}]}, {"point": "the products' complex", "molecules": "SiH₃O₃F + AsH₃ + 3 H₂O", "free_energy_at_25_C_kJ_per_mol": {"ωB97M-V": -90.0, "PBE0-D3(BJ)": -76.8, "r²SCAN-D4": -85.5, "LC-ωPBE-D3(BJ)": -80.6, "ωB97M-V in C-PCM": -82.6}, "energy_without_thermal_terms_by_ωB97M-V_kJ_per_mol": -132.5, "centre": "Si2", "centre's_charge": 1.99, "centre's_neighbours": [{"atoms": "Si2–As5", "group": "AsH₃, which leaves", "length_ang": 4.4, "bond_order": 0, "charge": 0.11}, {"atoms": "Si2–O1", "group": "OH", "length_ang": 1.62, "bond_order": 0.78, "charge": -0.95, "hydrogen_bonds_accepted": 0}, {"atoms": "Si2–O3", "group": "OH", "length_ang": 1.623, "bond_order": 0.78, "charge": -0.94, "hydrogen_bonds_accepted": 0}, {"atoms": "Si2–O4", "group": "OH", "length_ang": 1.616, "bond_order": 0.79, "charge": -0.94, "hydrogen_bonds_accepted": 0}, {"atoms": "Si2–F6", "group": "F", "length_ang": 1.619, "bond_order": 0.6, "charge": -0.6, "hydrogen_bonds_accepted": 0}], "imaginary_modes_counted_as_real_per_cm": ["24i", "11i"]}], "barrier": {"at_25_C_kJ_per_mol": {"ωB97M-V": 58.5, "PBE0-D3(BJ)": 58.6, "r²SCAN-D4": 53.9, "LC-ωPBE-D3(BJ)": 65.3, "ωB97M-V in C-PCM": 64.3}, "range_over_the_methods_kJ_per_mol": 11.4, "that_range_as_percent_of_ωB97M-V's_barrier": 19, "by_ωB97M-V_it_runs": "from the separate reactants to saddle 1", "its_parts_by_ωB97M-V_kJ_per_mol": {"energy_in_a_vacuum": -19.8, "the_continuum": 16.9, "zero_point_energy": 9.2, "thermal_enthalpy": -1.9, "minus_T_times_entropy": 54.2}, "the_same_rise_by_the_structures'_B3LYP-D4_kJ_per_mol": 59.9}, "rates": [{"celsius": 25, "barrier_by_ωB97M-V_kJ_per_mol": 58.5, "log10_of_the_rate_per_second_with_1_mol_per_L_of_etchant": {"ωB97M-V": 2.5, "PBE0-D3(BJ)": 2.5, "r²SCAN-D4": 3.3, "LC-ωPBE-D3(BJ)": 1.4, "ωB97M-V in C-PCM": 1.5}, "log10_of_the_dilute_rate_constant_from_the_separate_reactants_by_ωB97M-V_L_per_mol_s": 2.5}, {"celsius": 80, "barrier_by_ωB97M-V_kJ_per_mol": 69.0, "log10_of_the_rate_per_second_with_1_mol_per_L_of_etchant": {"ωB97M-V": 2.7, "PBE0-D3(BJ)": 2.6, "r²SCAN-D4": 3.3, "LC-ωPBE-D3(BJ)": 1.6, "ωB97M-V in C-PCM": 1.8}}], "another_path": {"mechanism": "associative: the centre takes a new group, and the bond breaks afterwards", "points": ["the reactants' complex", "saddle 1", "intermediate 1", {"point": "saddle 4", "what": "Between the two ends of its descents, Si2–As5 breaks and H17 moves from O7 to As5.", "unstable_mode_per_cm": "1159i", "that_mode_mostly_changes": ["O7–H17", "As5–H17"], "free_energy_at_25_C_kJ_per_mol": {"ωB97M-V": 61.2, "PBE0-D3(BJ)": 55.2, "r²SCAN-D4": 47.6, "LC-ωPBE-D3(BJ)": 56.8, "ωB97M-V in C-PCM": 64.2}, "energy_without_thermal_terms_by_ωB97M-V_kJ_per_mol": 2.4, "centre": "Si2", "centre's_charge": 1.76, "centre's_neighbours": [{"atoms": "Si2–As5", "group": "AsH₃, which leaves", "length_ang": 2.541, "bond_order": 0.59, "charge": -0.05}, {"atoms": "Si2–O1", "group": "OH", "length_ang": 1.686, "bond_order": 0.67, "charge": -0.89, "hydrogen_bonds_accepted": 1, "angle_from_the_leaving_atom": 86}, {"atoms": "Si2–O3", "group": "OH", "length_ang": 1.685, "bond_order": 0.67, "charge": -0.89, "hydrogen_bonds_accepted": 1, "angle_from_the_leaving_atom": 86}, {"atoms": "Si2–O4", "group": "OH", "length_ang": 1.671, "bond_order": 0.71, "charge": -0.91, "hydrogen_bonds_accepted": 0, "angle_from_the_leaving_atom": 94}, {"atoms": "Si2–F6", "group": "F", "length_ang": 1.7, "bond_order": 0.5, "charge": -0.65, "hydrogen_bonds_accepted": 0, "angle_from_the_leaving_atom": 176}], "other_changing_bonds": [{"atoms": "As5–H17", "length_ang": 1.771, "bond_order": 0.55}, {"atoms": "O7–H17", "length_ang": 1.26, "bond_order": 0.38}]}, "the products' complex"], "barrier_at_25_C_kJ_per_mol": {"ωB97M-V": 61.2, "PBE0-D3(BJ)": 58.6, "r²SCAN-D4": 53.9, "LC-ωPBE-D3(BJ)": 59.8, "ωB97M-V in C-PCM": 64.3}}, "net_reaction": {"about": "That bond's reaction with the neutral reagent, between separate molecules in the continuum with no explicit water, each at 1 mol/L but for water, which is pure. Against eight measured equilibria, ωB97M-V's net reactions are 28 kJ/mol (109%) too favourable for the four in which HF replaces a borate's OH, and 6 (47%) off on average for the rest. Against the NBS tables (Wagman et al., J. Phys. Chem. Ref. Data 11, Suppl. 2, 1982), ωB97M-V in SMD hydrates a lone HF 14 kJ/mol (43%) too weakly, and a water 4 kJ/mol (16%) too strongly, which by itself makes the side with HF too high.", "smiles": "F + O[Si](O)(O)[AsH2] >> O[Si](O)(O)F + [AsH3]", "free_energy_at_25_C_kJ_per_mol": {"ωB97M-V": -126.4, "PBE0-D3(BJ)": -111.3, "r²SCAN-D4": -126.1, "LC-ωPBE-D3(BJ)": -117.4, "CCSD(T)": -125.3, "ωB97M-V in C-PCM": -128.8}, "energy_without_thermal_terms_by_ωB97M-V_kJ_per_mol": -117.8}, "other_saddles_or_held_points": {"about": "These are the structures' own B3LYP-D4 energies, with no thermal terms, above the reactants' complex. None is on the paths above.", "list": [{"between": ["intermediate 1", "an adduct"], "is_a_saddle": true, "energy_kJ_per_mol": 18.0, "changing_bonds_ang": ["O–H 1.26", "O–H 1.17"]}, {"between": ["the reactants' complex", "an adduct"], "is_a_saddle": true, "energy_kJ_per_mol": 58.8, "changing_bonds_ang": ["Si–F 2.05", "F–H 1.34", "O–H 1.07", "O–H 1.05", "O–H 1.47"]}, {"between": ["intermediate 2", "an adduct"], "is_a_saddle": true, "energy_kJ_per_mol": 65.5, "changing_bonds_ang": ["O–H 1.54", "Si–As 3.11", "O–H 1.03"]}, {"between": ["the products' complex", "an adduct"], "is_a_saddle": true, "energy_kJ_per_mol": 68.9, "changing_bonds_ang": ["Si–As 2.58", "As–H 1.84", "O–H 1.19", "O–H 1.03", "O–H 1.55"]}]}, "starts_in_the_search": 8555, "series": ["Si(OH)₃ bound to a dopant, in which what changes is the group that leaves", "Si(OH)₃–AsH₂ with each etchant"], "structures_ang": {"the separate cluster": ["O 0.203 -0.043 -1.930", "Si 0.208 0.272 -0.313", "O -0.180 1.840 0.026", "O 1.807 0.113 0.031", "As -1.295 -1.162 0.819", "H -0.650 -0.115 -2.384", "H -1.116 2.091 0.067", "H 2.094 0.246 0.947", "H -0.417 -2.383 0.568", "H -0.653 -0.860 2.169"], "the reactants' complex": ["O -0.625 0.261 -1.849", "Si -1.474 0.112 -0.471", "O -1.040 1.249 0.660", "O -1.043 -1.327 0.229", "As -3.763 0.121 -1.045", "F 1.879 0.932 -1.828", "O 1.442 -2.509 -0.018", "O 2.681 -0.169 0.085", "O 1.340 0.973 2.064", "H 0.337 0.526 -1.843", "H -1.330 2.166 0.529", "H -1.432 -1.560 1.087", "H -4.183 0.111 0.422", "H -3.795 1.645 -1.131", "H 0.477 1.148 1.622", "H 1.516 -2.938 -0.885", "H 0.519 -2.166 0.023", "H 2.283 -1.091 0.044", "H 2.298 0.395 -0.884", "H 2.235 0.277 0.868", "H 1.677 1.845 2.322"], "saddle 1": ["O -2.346 -1.363 1.380", "Si -1.673 -0.691 0.021", "O -0.588 -1.652 -0.818", "O -2.958 -0.873 -1.058", "As -1.212 1.636 -0.027", "F 0.053 -0.566 1.436", "O 2.054 -1.361 -1.455", "O 2.135 2.517 -0.021", "O 2.263 0.010 0.724", "H -1.741 -1.342 2.137", "H -0.994 -2.077 -1.590", "H -3.768 -0.389 -0.845", "H -2.582 2.063 -0.540", "H -1.572 1.867 1.432", "H 1.270 -0.229 1.076", "H 1.094 -1.523 -1.272", "H 2.474 -2.234 -1.433", "H 1.167 2.575 -0.160", "H 2.325 3.157 0.684", "H 2.264 0.991 0.472", "H 2.336 -0.515 -0.144"], "intermediate 1": ["O 0.039 -1.381 0.996", "Si 1.196 -0.689 -0.034", "O 0.693 0.960 0.445", "O 0.696 -0.312 -1.607", "As 3.470 -0.296 0.616", "F 1.684 -2.279 -0.574", "O -1.483 1.094 -2.430", "O -1.652 1.669 0.086", "O -2.535 -0.502 1.184", "H 0.064 -2.350 0.991", "H 0.976 1.204 1.338", "H -2.148 0.894 0.521", "H 3.172 0.544 1.853", "H 3.627 -1.585 1.412", "H 0.839 -1.044 -2.224", "H -0.648 0.596 -2.229", "H -1.217 1.830 -3.002", "H -0.621 1.413 0.268", "H -1.734 1.540 -0.920", "H -2.795 -0.421 2.115", "H -1.620 -0.884 1.194"], "saddle 2": ["O 1.339 -0.862 -0.956", "Si 1.416 -0.963 0.694", "O 1.610 -2.411 1.439", "O 0.693 0.277 1.539", "As -1.534 -1.804 0.374", "F 2.952 -0.424 0.826", "O -0.239 2.227 -0.068", "O 1.298 1.715 -2.033", "O -2.481 1.220 -0.742", "H 0.500 -1.181 -1.326", "H 0.786 -2.927 1.459", "H -0.143 0.043 1.975", "H -1.882 -1.966 1.855", "H -1.624 -3.305 0.097", "H -2.432 0.265 -0.486", "H 0.130 1.587 0.608", "H -1.170 1.852 -0.333", "H 0.378 2.123 -0.892", "H 2.153 2.173 -2.011", "H -3.238 1.577 -0.249", "H 1.487 0.785 -1.769"], "intermediate 2": ["O 1.398 -0.441 -1.164", "Si 1.971 -0.996 0.276", "O 1.520 -2.503 0.635", "O 1.554 0.069 1.411", "As -1.714 -2.249 0.502", "F 3.575 -1.069 0.156", "O -0.327 1.570 -1.237", "O 0.835 2.647 0.854", "O -2.586 0.733 -0.575", "H 1.505 -0.972 -1.970", "H 0.514 -2.627 0.673", "H 1.366 1.020 1.215", "H -2.483 -2.731 1.734", "H -2.326 -3.325 -0.399", "H -3.186 0.655 -1.335", "H 0.279 0.775 -1.314", "H -1.295 1.216 -0.973", "H 0.279 3.051 1.541", "H 0.042 2.093 -0.458", "H -2.453 -0.210 -0.238", "H 1.533 3.296 0.666"], "saddle 3": ["O 1.455 -0.436 -1.188", "Si 1.987 -0.990 0.263", "O 1.539 -2.503 0.611", "O 1.536 0.064 1.394", "As -1.702 -2.211 0.478", "F 3.596 -1.061 0.191", "O -0.392 1.565 -1.246", "O 0.854 2.644 0.893", "O -2.543 0.677 -0.583", "H 1.594 -0.962 -1.992", "H 0.540 -2.634 0.651", "H 1.352 1.019 1.205", "H -2.516 -2.548 1.728", "H -2.428 -3.250 -0.378", "H -3.121 0.591 -1.361", "H 0.234 0.804 -1.347", "H -1.488 1.117 -0.921", "H 0.329 3.041 1.607", "H -0.017 2.082 -0.484", "H -2.375 -0.292 -0.234", "H 1.565 3.280 0.711"], "the products' complex": ["O -0.370 -1.431 1.247", "Si -1.029 0.000 1.628", "O -1.364 0.930 0.341", "O -0.134 0.792 2.717", "As 1.802 0.449 -1.710", "F -2.420 -0.273 2.409", "O -1.325 -2.687 -0.907", "O -1.557 -0.215 -2.114", "O 2.310 1.646 2.016", "H -0.728 -1.943 0.468", "H 2.449 1.416 1.082", "H 0.768 1.122 2.455", "H 1.935 1.834 -1.089", "H 3.254 0.409 -2.173", "H -2.186 -3.103 -0.744", "H -1.520 -1.894 -1.456", "H 2.095 -0.279 -0.404", "H -0.675 -0.012 -2.482", "H -2.200 0.095 -2.771", "H 2.384 2.613 2.043", "H -1.492 0.529 -0.556"], "saddle 4": ["O 1.701 -0.802 -0.140", "Si 1.595 0.874 0.001", "O 0.405 1.697 -0.864", "O 2.558 1.690 1.096", "As -0.234 0.419 1.705", "F 2.754 1.124 -1.217", "O -2.376 -1.106 0.260", "O -2.168 0.861 -1.517", "O -0.352 -2.637 -0.541", "H 2.383 -1.096 -0.766", "H 0.382 -2.004 -0.355", "H 2.193 1.762 1.989", "H -0.639 1.720 2.362", "H 0.369 -0.251 2.918", "H -1.251 1.151 -1.294", "H -2.420 -0.431 -0.482", "H -1.607 -0.477 1.035", "H -2.133 0.608 -2.452", "H 0.732 2.096 -1.687", "H -1.719 -1.790 -0.067", "H -0.171 -3.410 0.015"]}, "run_times": ["search by a learned potential (OrbMol-v2) plus a model of solvation, 2 runs (11 to 21 atoms): 238 to 1,107 s each on 16 vCPUs (AMD EPYC, Intel Xeon).", "convergence of saddles, with the descents to their ends, by B3LYP-D4 in C-PCM water, in PySCF, 8 runs (21 atoms): 129 to 669 s each on 8 vCPUs (AMD EPYC, Intel Xeon).", "relaxation of the lowest candidates by B3LYP-D4 in C-PCM water, in PySCF, 4 runs (21 atoms): 250 to 443 s each on 8 vCPUs (AMD EPYC, Intel Xeon).", "vibrations by B3LYP-D4 in C-PCM water, in PySCF, 8 runs (21 atoms): 389 to 562 s each on 16 vCPUs (AMD EPYC, Intel Xeon).", "def2-TZVPD single points in PySCF, in four functionals in SMD water, and in ωB97M-V also in C-PCM and a vacuum, 17 runs (2 to 21 atoms): 11 to 674 s each on 4 vCPUs (AMD EPYC, Intel Xeon).", "search by a learned potential (OrbMol-v2) plus a model of solvation, 4 runs (2 to 10 atoms): 11 to 208 s each on 4 vCPUs (AMD EPYC).", "relaxation of the lowest candidates by B3LYP-D4 in C-PCM water, in PySCF, 5 runs (2 to 11 atoms): 12 to 143 s each on 4 vCPUs (AMD EPYC, Intel Xeon).", "vibrations by B3LYP-D4 in C-PCM water, in PySCF, 5 runs (2 to 11 atoms): 7 to 193 s each on 4 vCPUs (AMD EPYC, Intel Xeon)."]}